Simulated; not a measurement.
{"formula": "Li2TbSbS4", "space_group": "P2/m", "property": "effective masses", "method": {"name": "r²SCAN without spin–orbit coupling or phonons, as the bare bands' conductivity masses, averaged over each edge's carriers at 300 K", "program": "Our DFT code and BoltzTraP2 26.3.1", "known_error": "We have no test with 4f electrons in the core, and in our tests against HSE06 with spin–orbit coupling, r²SCAN's mean masses were 8% off for the electrons of 12 semiconductors and 13% off for the holes of nine, which were mostly too light."}, "notes": ["A carrier's mass is the harmonic mean over directions.", "The distance to the next band is the least at one k-point, among the states within 0.1 eV of the edge.", "Spin–orbit coupling on its heavy atoms can change the masses markedly.", "Real 4f levels, which are left out, can lie within the gap, and then take the place of a band edge.", "Coordinates of k are in the reciprocal axes of the conventional cell.", "The remaining notes are on the crystal's structure and ground state.", "Tb is calculated as trivalent, with its 4f electrons held in the core, so their moment and levels are left out. Its PAW file is pslibrary's, regenerated with an added f projector that was set by agreement with VASP.", "The gap in r²SCAN is typically 20 to 30% too narrow, by our tests.", "The ground state's values with spin–orbit coupling are our DFT code's without it, plus the changes that VASP finds in r²SCAN, since our DFT code can't add it with our PAW files that hold 4f electrons in the core."], "values": {"electron_mass_mₑ": 0.45, "electron_masses_by_direction_mₑ": {"along b": 0.22, "along c": 0.54, "normal to the bc plane": 5.5}, "electron_density_of_states_mass_mₑ": 1.2, "effective_density_of_conduction_states_at_300_K_per_cm3": 3.4e+19, "conduction_bottom_at": "zone-boundary point k = (0.5, 0, 0)", "distance_to_the_next_conduction_band_eV": 0.11, "hole_mass_mₑ": 0.38, "hole_masses_by_direction_mₑ": {"at 14° from c": 0.18, "at 14° from the normal to the bc plane": 0.68, "along b": 1.0}, "hole_density_of_states_mass_mₑ": 0.48, "effective_density_of_valence_states_at_300_K_per_cm3": 8.3e+18, "valence_top_at": "zone-boundary point k = (0, 0.5, 0)", "distance_to_the_next_valence_band_eV": 1.51}, "structure": {"cell": {"a": 6.593, "b": 3.902, "c": 6.807, "beta": 110.15}, "sites": [["Li", "1a", 0, 0, 0], ["Li", "1f", 0, 0.5, 0.5], ["Tb", "1e", 0.5, 0.5, 0], ["Sb", "1g", 0.5, 0, 0.5], ["S", "2m", 0.2495, 0, 0.7481], ["S", "2n", 0.2465, 0.5, 0.2474]], "relaxed_in": "r²SCAN", "starting_structure": "a calculated one from the Alexandria database"}, "ground_state": {"method": "r²SCAN", "program": "our DFT code", "energy_above_hull_meV_per_atom": 29, "magnetic_order_without_4f_moments": "none"}, "run_times": {"this_property": ["Our DFT code, r²SCAN single point with band energies (8 atoms, 54 k-points, bands at 100 k-points): 20 s on 4 vCPUs (Intel Xeon).", "Our DFT code, r²SCAN single point with band energies, 4 runs (8 atoms, 54 k-points): from 8 s (bands at 257 k-points) to 11 s (bands at 320 k-points) on 16 vCPUs (Intel Xeon), summing to 36 s.", "BoltzTraP2, band interpolation and Boltzmann transport (8 atoms, 3 bands, 598 irreducible k-points): 9 s on 4 vCPUs (AMD EPYC).", "Together these used 12 vCPU-minutes."]}}